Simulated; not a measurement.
{"series": "CH3CHCH3* → CH3CHCH2* + H*, on the clean faces of conductors", "what_changes": "the face", "about": "These values are gathered from the members' own records, and the series may have further members that aren't given here. A pair of members is compared in the methods that have both. The methods disagree on it if two put it in opposite orders, each by more than any stated margin, and it's otherwise too close to tell if one is within that margin. Signs are counted likewise. A percentage is null where the mean size is within the margin. Agreement between methods doesn't show that they're right.", "quantities": [{"quantity": "the reaction's energy, in eV", "methods_and_checks": ["Plane-wave PAW DFT. rev-vdW-DF2 made the structures and vibrations, from starts that learned potentials proposed, and r²SCAN+rVV10, optB88-vdW and RPBE are single points on those structures. optB88-vdW is close kin to rev-vdW-DF2, so their agreement shows little, and RPBE has no dispersion, so it binds large fragments too weakly. A star marks what is adsorbed. Each fragment is alone in its cell on a clean face, where a film that grows is crowded and rough. Energies are electronic, with no zero-point energy unless they say so. Against 9 binding energies of H, O and small molecules on Ru, Rh and Ir, derived from measurements, the mean absolute error was 0.33 eV (29% of the mean size) in rev-vdW-DF2, 0.49 (43%) in r²SCAN+rVV10, 0.33 (29%) in optB88-vdW and 0.29 (25%) in RPBE. In rev-vdW-DF2, all of them were too strong. RPBE's error is mostly that of NH₃ and two alkanes, which it binds too weakly or not at all. In rev-vdW-DF2, 7 differences between them of over 0.2 eV (0.61 on average) were 25% off, and 100% had the right sign. So rev-vdW-DF2 missed our pass mark (0.2 eV and 25%, with differences under 50% off and 85% right in sign). Trends between faces are barely tested. No measured case had a halogen, a precursor or a large ligand, or was on Mo or a compound."], "members": [{"member": "Al₃Ti(110)", "rev-vdW-DF2": 0.51, "r²SCAN+rVV10": 0.53, "optB88-vdW": 0.53, "RPBE": 0.85}, {"member": "C54-TiSi₂(111)", "rev-vdW-DF2": 0.4, "r²SCAN+rVV10": 0.42, "optB88-vdW": 0.41, "RPBE": 0.62}, {"member": "C54-TiSi₂(131)", "rev-vdW-DF2": 0.14, "r²SCAN+rVV10": 0.18, "optB88-vdW": 0.17, "RPBE": 0.25}, {"member": "TiN(100)", "rev-vdW-DF2": 0.74, "r²SCAN+rVV10": 0.8, "optB88-vdW": 0.7, "RPBE": 0.76}, {"member": "Ti₅Si₃(0001)", "note": "CH3CHCH3* has no spin in r²SCAN+rVV10, which would make the slab a stronger magnet. Its energy includes rev-vdW-DF2's change with spin less the clean slab's, of -0.03 eV. CH3CHCH3* had the program's warning on its electronic state: changed order, unconfirmed state. CH3CHCH2* has no spin in r²SCAN+rVV10, which would make the slab a stronger magnet. Its energy includes rev-vdW-DF2's change with spin less the clean slab's, of -0.03 eV. CH3CHCH2* had the program's warning on its electronic state: unconfirmed state. H* has no spin in r²SCAN+rVV10, which would make the slab a stronger magnet. Its energy includes rev-vdW-DF2's change with spin less the clean slab's, of -0.03 eV. H* had the program's warning on its electronic state: changed order, unconfirmed state.", "rev-vdW-DF2": -0.8, "r²SCAN+rVV10": -0.83, "optB88-vdW": -0.83, "RPBE": -0.82}, {"member": "γ-TiAl(110)", "rev-vdW-DF2": 0.02, "r²SCAN+rVV10": -0.02, "optB88-vdW": 0.05, "RPBE": 0.1}, {"member": "θ-CuAl₂(101)", "rev-vdW-DF2": 0.65, "r²SCAN+rVV10": 0.65, "optB88-vdW": 0.64, "RPBE": 0.8}], "agreement": {"margin": 0.05, "all methods but RPBE": {"on_each_member's_sign": {"agree": 6, "disagree": 0, "too_close_to_tell": 1}, "on_each_pair's_order": {"agree": 21, "disagree": 0}}, "all methods": {"on_each_member's_sign": {"agree": 6, "disagree": 0, "too_close_to_tell": 1}, "on_each_pair's_order": {"agree": 18, "disagree": 1, "too_close_to_tell": 2}}, "r²SCAN+rVV10 against rev-vdW-DF2": {"on_each_member's_sign": {"agree": 6, "disagree": 0, "too_close_to_tell": 1}, "on_each_pair's_order": {"agree": 21, "disagree": 0}, "mean_difference": 0.01, "mean_absolute_difference_as_percent_of_the_mean_size": 6.4, "mean_absolute_difference_in_changes_between_members_as_percent_of_their_mean_size": 7.4}, "optB88-vdW against rev-vdW-DF2": {"on_each_member's_sign": {"agree": 6, "disagree": 0, "too_close_to_tell": 1}, "on_each_pair's_order": {"agree": 21, "disagree": 0}, "mean_difference": 0.00143, "mean_absolute_difference_as_percent_of_the_mean_size": 5.2, "mean_absolute_difference_in_changes_between_members_as_percent_of_their_mean_size": 5.8}, "RPBE against rev-vdW-DF2": {"on_each_member's_sign": {"agree": 6, "disagree": 0, "too_close_to_tell": 1}, "on_each_pair's_order": {"agree": 18, "disagree": 1, "too_close_to_tell": 2}, "mean_difference": 0.129, "mean_absolute_difference_as_percent_of_the_mean_size": 28.8, "mean_absolute_difference_in_changes_between_members_as_percent_of_their_mean_size": 24.8}}}, {"quantity": "the barrier, as the rise from the reactants to the highest of them, the top and the products, in eV", "methods_and_checks": ["Plane-wave PAW DFT. rev-vdW-DF2 made the structures and vibrations, from starts that learned potentials proposed, and r²SCAN+rVV10, optB88-vdW and RPBE are single points on those structures. optB88-vdW is close kin to rev-vdW-DF2, so their agreement shows little, and RPBE has no dispersion, so it binds large fragments too weakly. A star marks what is adsorbed. Each fragment is alone in its cell on a clean face, where a film that grows is crowded and rough. Energies are electronic, with no zero-point energy unless they say so. Against 15 barriers of small molecules on Ru, Rh, Ir and NiAl, derived from measurements (three are those of functionals that match molecular beams, one of them RPBE), the mean absolute error was 0.41 eV (46% of the mean size) in rev-vdW-DF2, 0.50 (55%) in r²SCAN+rVV10, 0.35 (39%) in optB88-vdW and 0.16 (18%) in RPBE. On average rev-vdW-DF2 put the 7 from the gas 0.56 eV (77%) too low, the 5 splittings on the surface 0.29 eV (31%) too low and the 3 recombinations 0.28 eV (22%) too high. In rev-vdW-DF2, 29 differences between them of over 0.2 eV (0.87 on average) were 58% off, and 86% had the right sign. So rev-vdW-DF2 missed our pass mark (0.2 eV and 25%, with differences under 50% off and 85% right in sign). RPBE met it. Trends between faces are barely tested. No measured case had a halogen, a precursor or a large ligand, or was on Mo or a silicide."], "members": [{"member": "Al₃Ti(110)", "rev-vdW-DF2": 1.26, "r²SCAN+rVV10": 1.31, "optB88-vdW": 1.33, "RPBE": 1.41}, {"member": "C54-TiSi₂(111)", "rev-vdW-DF2": 1.34, "r²SCAN+rVV10": 1.44, "optB88-vdW": 1.37, "RPBE": 1.43}, {"member": "C54-TiSi₂(131)", "rev-vdW-DF2": 0.68, "r²SCAN+rVV10": 0.8, "optB88-vdW": 0.69, "RPBE": 0.71}, {"member": "TiN(100)", "rev-vdW-DF2": 1.22, "r²SCAN+rVV10": 1.35, "optB88-vdW": 1.22, "RPBE": 1.29}, {"member": "Ti₅Si₃(0001)", "note": "CH3CHCH3* has no spin in r²SCAN+rVV10, which would make the slab a stronger magnet. Its energy includes rev-vdW-DF2's change with spin less the clean slab's, of -0.03 eV. CH3CHCH3* had the program's warning on its electronic state: changed order, unconfirmed state. CH3CHCH2* has no spin in r²SCAN+rVV10, which would make the slab a stronger magnet. Its energy includes rev-vdW-DF2's change with spin less the clean slab's, of -0.03 eV. CH3CHCH2* had the program's warning on its electronic state: unconfirmed state. H* has no spin in r²SCAN+rVV10, which would make the slab a stronger magnet. Its energy includes rev-vdW-DF2's change with spin less the clean slab's, of -0.03 eV. H* had the program's warning on its electronic state: changed order, unconfirmed state. The top has no spin in r²SCAN+rVV10, which would make the slab a stronger magnet. Its energy includes rev-vdW-DF2's change with spin less the clean slab's, of -0.02 eV. The top had the program's warning on its electronic state: unconfirmed state. ", "rev-vdW-DF2": 0.82, "r²SCAN+rVV10": 0.87, "optB88-vdW": 0.86, "RPBE": 0.89}, {"member": "γ-TiAl(110)", "rev-vdW-DF2": 0.96, "r²SCAN+rVV10": 0.97, "optB88-vdW": 1.01, "RPBE": 1.13}, {"member": "θ-CuAl₂(101)", "rev-vdW-DF2": 1.44, "r²SCAN+rVV10": 1.52, "optB88-vdW": 1.48, "RPBE": 1.49}], "agreement": {"margin": 0.05, "all methods but RPBE": {"on_each_member's_sign": {"agree": 7, "disagree": 0}, "on_each_pair's_order": {"agree": 19, "disagree": 0, "too_close_to_tell": 2}}, "all methods": {"on_each_member's_sign": {"agree": 7, "disagree": 0}, "on_each_pair's_order": {"agree": 19, "disagree": 0, "too_close_to_tell": 2}}, "r²SCAN+rVV10 against rev-vdW-DF2": {"on_each_member's_sign": {"agree": 7, "disagree": 0}, "on_each_pair's_order": {"agree": 20, "disagree": 0, "too_close_to_tell": 1}, "mean_difference": 0.0771, "mean_absolute_difference_as_percent_of_the_mean_size": 7.0, "mean_absolute_difference_in_changes_between_members_as_percent_of_their_mean_size": 15.2}, "optB88-vdW against rev-vdW-DF2": {"on_each_member's_sign": {"agree": 7, "disagree": 0}, "on_each_pair's_order": {"agree": 19, "disagree": 0, "too_close_to_tell": 2}, "mean_difference": 0.0343, "mean_absolute_difference_as_percent_of_the_mean_size": 3.1, "mean_absolute_difference_in_changes_between_members_as_percent_of_their_mean_size": 8.3}, "RPBE against rev-vdW-DF2": {"on_each_member's_sign": {"agree": 7, "disagree": 0}, "on_each_pair's_order": {"agree": 19, "disagree": 0, "too_close_to_tell": 2}, "mean_difference": 0.09, "mean_absolute_difference_as_percent_of_the_mean_size": 8.2, "mean_absolute_difference_in_changes_between_members_as_percent_of_their_mean_size": 17.7}}}]}